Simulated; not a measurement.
{"formula": "Mg2HgZnSe4", "space_group": "I-42m", "property": "point defect", "of": {"defect": "Li on Hg's site"}, "method": {"name": "HSE06 supercell at one k-point, with the atoms held where r²SCAN+rVV10 left them after a search in PBEsol, and corrected for its size", "program": "VASP 6.6.1, with our DFT code for the band gap and the permittivities, and pydefect 0.10.1 for the correction", "known_error": "Only two deep acceptors' levels were checked, which were 0.06 and 0.13 eV deeper than measured; it binds localised holes less deeply than our study in r²SCAN, by up to 2 eV in the widest gaps."}, "notes": ["Charges from +1 to −1 were calculated, in a supercell of 48 atoms whose images lie 11.1 Å apart. There, at one mean-value k-point, away from Γ, VASP relaxed ten defect structures with PBEsol, and then, with r²SCAN+rVV10, the best at each charge that the defect held. A relaxation stops, often at its first step in the second functional, once it is predicted to gain under 4 meV more in the first or 8 meV in the second, and that gain is counted. One that runs out of steps may have up to 50 meV left. The size correction (after Kumagai and Oba) uses a static permittivity of 9.8 to 10.1 by axis.", "This Li has no valence electron left to give once the defect's charge is −1, so at +1 the further holes are on the host's atoms. Only the nearest neighbours are listed, so longer bonds may be left out.", "The remaining notes are on the crystal's structure and ground state.", "The gap in r²SCAN+rVV10 is typically 20 to 30% too narrow, by our tests.", "With spin–orbit coupling a gap in r²SCAN+rVV10 is usually too narrow, so it needn't be nearer the real one than the gap without."], "caution": "Some of these results are doubtful; see the notes after them.", "values": {"host_band_gap_eV": 2.13, "stable_charges": null, "transition_levels": [{"charges": "+1/-1", "above_valence_band_eV": null, "below_conduction_band_eV": null}]}, "structure": {"cell": {"a": 5.936, "c": 11.681}, "sites": [["Mg", "4d", 0, 0.5, 0.25], ["Hg", "2a", 0, 0, 0], ["Zn", "2b", 0, 0, 0.5], ["Se", "8i", 0.2338, 0.2338, 0.3747]], "relaxed_in": "r²SCAN+rVV10", "starting_structure": "a calculated one from the Alexandria database"}, "ground_state": {"method": "r²SCAN+rVV10", "program": "our DFT code", "energy_above_hull_meV_per_atom": 29, "magnetic_order": "none"}, "notes_on_the_results": {"notes": ["VASP then ran HSE06 on three of the defect's structures and on the perfect cell, with the atoms held. Those are the states that were stable in r²SCAN or might become so, and the hybrid hasn't tested any other charge. The valence-band top is the perfect cell's highest level, moved by r²SCAN's step from its k-point to the true top, and the gap of 2.1 eV is HSE06's by our DFT code. These values leave out spin–orbit coupling, which narrows the ground state's gap by 0.11 eV.", "As the Fermi level rises through the gap, the defect's charge seems to go from +1 to −1. (+1/−1) isn't settled: at a charge of 0, the study in r²SCAN, with self-interaction taken out, traps its hole, and the hybrid binds it less than that study does, and by under 0.6 eV if at all, on a structure from that study. Whatever that state's energy, the charges +1 and −1 cross 0.14 eV above the valence-band top and 1.99 eV below the conduction-band bottom, so the acceptor level is at least that deep. The charge of +1 may not be stable at all, since the state at a charge of 0 may lie lower.", "Counting from the valence-band top, the study from r²SCAN+rVV10's energies, in the same gap, has (0/−1) at 0.40 eV. That study's energy at a charge of 0 isn't plain r²SCAN's, whose self-interaction tends to spread a carrier. The trapped hole's energy is taken from its orbital, as calculated in the same structure without that carrier.", "At a charge of −1, it has 4 Se at 2.56 Å, where Hg had 4 Se at 2.67 Å. At a charge of +1, it has 4 Se at 2.42 to 2.59 Å, where Hg had 4 Se at 2.67 Å, and lies 0.5 Å off the site, and 2 Se atoms have moved 0.9 to 1.0 Å off their sites, and two Se have formed a bond of 2.44 Å.", "With self-interaction taken out, the study in r²SCAN traps a hole 0.40 eV from the valence-band top, at a charge of 0. Methods can differ by half an eV or more on such a carrier, even on one structure.", "These further numbers aren't settled. A state at a charge of 0 isn't counted, since a carrier is bound less than in r²SCAN with its self-interaction taken out. If it is counted, then by HSE06's own states, at +1, 0 and −1, the metastable (0/−1) lies 0.07 eV above the valence-band top. The energy of so spread a hole depends on the cell. At its one k-point, the perfect crystal's highest filled level lies 0.08 eV below the valence-band top, and the hole gains up to 0.11 eV by exchange with itself.", "No starting structure put a second hole into the first one's distortion, so a state with two may lie lower than any here, which would deepen its level or add one."]}, "run_times": {"this_property": ["Our DFT code, r²SCAN single point, 2 runs (8 atoms): 8 s (75 k-points) and 9 s (200 k-points) on 4 vCPUs (Intel Xeon 6975P-C).", "Our DFT code, r²SCAN single point with band energies, 3 runs (8 atoms): from 9 s (75 k-points, bands at 3 k-points) to 15 s (75 k-points, bands at 49 k-points) on 4 vCPUs, summing to 33 s.", "Our DFT code, HSE06 single point (8 atoms, 75 k-points): 30 s on 16 vCPUs (AMD EPYC).", "Our DFT code, r²SCAN DFPT Γ-point phonons, permittivity and Born charges with their ground state (8 atoms, 75 k-points, 7×7×7 k-mesh for the density and further k-points of its own for the field's response): 88 s on 4 vCPUs (AMD EPYC 9R45).", "pydefect, finite-size charge corrections, 17 runs: 2 to 3 s each on 4 vCPUs, summing to 42 s.", "Its runs, timed or not, include those on the perfect crystal, and the semilocal search for the defect's structures."]}}